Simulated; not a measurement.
{"formula": "ZnGeAs2", "space_group": "I-42d", "property": "vacancy", "of": {"defect": "As vacancy", "charge": 0}, "method": {"name": "r²SCAN supercell, relaxed in a fixed cell", "program": "dft", "known_error": "In 25 pure metals the vacancy's energy was 0.3 eV from the measured one on average and up to 1.1 eV off, and five vacancies other than O's in compounds with a gap were 0.2 to 1.1 eV too low; no alloy or metallic compound was checked, and of magnetic compounds only two oxides, whose O vacancies were 0.3 and 0.9 eV too high."}, "notes": ["It is in a supercell of 64 atoms that repeats every 11.3 Å.", "In the compound the chemical potential of As is at most its element's, and wherever it is lower, the vacancy costs less by as much.", "Only the neutral defect was calculated, though in a crystal with a gap a charged one may cost less."], "caution": "The crystal's structure or ground state is in some doubt; see the notes after the results.", "structure": {"cell": {"a": 5.673, "c": 11.199}, "sites": [["Zn", "4a", 0, 0, 0], ["Ge", "4b", 0, 0, 0.5], ["As", "8d", 0.2511, 0.25, 0.125]], "relaxed_in": "r²SCAN", "starting_structure": "a measured one from the Crystallography Open Database"}, "values": {"formation_energy_with_its_atom_put_in_its_element_eV": 2.31, "the_same_with_no_atom_moved_eV": 2.93, "element_as": "black As (space group Cmce, not its usual form)", "change_of_net_moment_muB": null}, "ground_state": {"method": "r²SCAN", "program": "dft", "energy_above_hull_meV_per_atom": 0, "magnetic_order": "none"}, "notes_on_the_results": {"notes": ["Relaxing moves the nearest atoms: 2 Ge by 0.34 Å inwards on average; 2 Zn by 0.35 Å outwards on average. The only distance that shortens by 0.4 Å or more, to under 3.6 Å, is Ge–Ge, from 3.99 to 3.44 Å.", "It has a moment of 0.67 μB. This cell's electrons don't divide between the spins in whole numbers, as a lone defect's would, so its moment is unsure. The crystal's gap in r²SCAN is 0.60 eV, and the vacancy leaves 1.0 empty states in it, about 0.2 eV above the valence band (from −0.2 to 0.4 eV in this cell). Its filled levels lie in the valence band or near it, so any electrons that it frees lie that low, which doesn't rule out a deep donor.", "A learned potential (PET-OMat) gave DFT its first guess, and found no other low minimum by pushing the atoms around this vacancy. From the undistorted crystal, DFT reached the same energy.", "The remaining notes are on the crystal's structure and ground state.", "Only estimates put some other structures of this formula higher, so one may still be lower. They rest partly on a stored DFT result in the DFT code's r²SCAN+rVV10, shifted by a fit to the scale of the DFT code's r²SCAN, and partly on a structure that a learned potential relaxed, and DFT didn't.", "At its size, the gap in r²SCAN is typically 20 to 40% too narrow, by our tests, and can be under half the real one."]}, "run_times": {"this_property": ["The learned potential PET-OMat, relaxations of a supercell with a vacancy (63 atoms, 1 defect position): 39 s on 16 vCPUs (AMD EPYC).", "r²SCAN relaxation in a fixed cell, 5 runs (9 k-points): from 33 s (64 atoms, 4 steps) to 96 s (63 atoms, spin-polarised, 4 steps) on 16 vCPUs (AMD EPYC), summing to 5.4 min.", "r²SCAN single point, 6 runs (63 atoms, spin-polarised): from 52 s (9 k-points) to 3.2 min (32 k-points) on 16 vCPUs, summing to 8.5 min.", "r²SCAN single point (8 atoms, 72 k-points): 6 s on 4 vCPUs (AMD EPYC).", "Together these used 3.9 vCPU-hours.", "Its runs, timed or not, include those on the perfect crystal, but not any shared ones behind its element's energy."]}}